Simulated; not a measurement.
{"material": "amorphous SiO₂ on AlGaAs₂", "family": "amorphous insulators on silicon, germanium and other cubic channels", "design": {"channel": "AlGaAs2", "host": "Si", "guest": null, "share": 0.5, "nitrogen": 0}, "what": "band alignment of amorphous SiO₂ and AlGaAs₂(001), as the mean of 10 stacks", "method": "A stack is periodic, with two abrupt interfaces on AlGaAs₂(001), and has no native oxide, interlayer, hydrogen or fixed charge. Both of the channel's faces end in Al and Ga. The insulator has just enough extra anions to take the electrons of the faces' cut bonds. The channel is an unstrained, ordered cell of eight atoms, and not a random alloy. The insulator was melted and quenched between the faces by the learned potential PET-MAD, with every mass set to 25 u, under restraints that keep the channel whole, its back bonds free of anions, the anions apart and the film unpolarised. Then r²SCAN relaxed it for up to about eight steps at one k-point, with the channel's inner planes held, and lined up the two sides by the potentials at their atoms. The insulator's edges are medians over 6 cells of the glass alone, which PET-MAD quenched and r²SCAN relaxed. They are from PBE0 with 1/ε∞ of exact exchange, in one snapshot of PET-MAD's zero-point and 300 K vibrations. The channel's edges are HSE06's at r²SCAN's lattice, with the valence edge raised as spin–orbit coupling raises r²SCAN's. The code is our DFT code, but for the channel's lattice and spin–orbit shift and the glass's ε∞, which are VASP's. The optical permittivity is from r²SCAN in VASP.", "check_against_measurements": {"summary": "This method failed its check, against internal photoemission from one group on 12 channels and photoemission from seven groups on silicon. Between channels, a change in the insulator's conduction edge over the channel's valence edge was 0.68 eV off (root mean square), where 0.5 was allowed and predicting no change gives 0.70. A change of insulator was 0.69 eV off for electrons, against 0.64, and 0.87 for holes, against 0.92. Without silica, both were about twice as far off as predicting no change. Against internal photoemission, the conduction edges of insulators other than silica lay 0.5 eV too low on silicon, on average, and 0.5 eV too high on germanium. Barriers for holes were 0.7 eV too high on average, and Al₂O₃'s and HfO₂'s on silicon 0.9 to 2.3 eV too high. Nine of the alloy channels weren't compared, SiGe among them. The channel's gap, which the barrier for electrons subtracts, is unchecked, as are the density, the permittivity and the bonds.", "properties": {}}, "caveats": ["The potential feels no long-range field, and it sets where the ions near the interface end up, and so the interface's dipole. Melting eight pairs again in r²SCAN moved their mean barriers by up to 0.7 eV, and the standard errors leave that out.", "A stack has a gap if r²SCAN gives it over 0.3 eV at its one k-point. The others are averaged in, and the mean is unsound if they are the majority.", "By our own rule, a cell is partly crystallised if its cations' strongest Bragg peak is over half a perfect crystal's. Glassy ones have 0.15 to 0.4 of it, and some lie between.", "The hybrid's gaps of these glasses can miss those of real films by about 2 eV either way. Silica's is 9.9 eV against a measured 8.9 (Afanas'ev and Stesmans, 2000)."], "percent_of_stacks_with_a_gap": 90.0, "channel_gap_ev": 1.736, "values": {"electron_barrier_ev": 2.857, "hole_barrier_ev": 5.237, "insulator_gap_ev": 9.83, "density_g_cm3": 2.308, "optical_permittivity": 2.179}, "standard_errors_of_sampling": {"electron_barrier_ev": 0.247, "hole_barrier_ev": 0.235, "insulator_gap_ev": 0.192, "density_g_cm3": 0.033, "optical_permittivity": 0.02}, "standard_deviation_between_stacks_ev": 0.653, "with_the_glass_edges_from": {"r2scan": {"electron_barrier_ev": 1.654, "hole_barrier_ev": 2.749}, "hse06": {"electron_barrier_ev": 1.884, "hole_barrier_ev": 3.64}, "dielectric_dependent_pbe0_at_rest": {"electron_barrier_ev": 2.976, "hole_barrier_ev": 5.495}}, "partly_crystallised_but_counted_with_the_rest": {"stacks": "0 of 10", "cells_of_the_glass": "0 of 6"}, "definitions": "The barrier for holes is the channel's valence edge less the insulator's, and that for electrons is the insulator's conduction edge less the channel's. By our own rule, the glass's valence edge passes over one filled level for every 20 anions, which in oxides usually puts it 0.2 to 0.7 eV under the highest, and with nitrogen can put it further. Its conduction edge passes over up to as many empty levels that are spread over fewer than ten atoms.", "run_times": ["r²SCAN and HSE06 on the channel's crystal in our DFT code (8 atoms): 41 s on 16 vCPUs (AMD EPYC).", "melt, quench and vibrations of the glass with PET-MAD, 6 runs (117 atoms): 2,438 to 2,602 s each on 4 vCPUs (AMD EPYC).", "r²SCAN relaxation of the glass in our DFT code, 6 runs (117 atoms): 114 to 294 s each on 16 vCPUs (AMD EPYC, Intel Xeon).", "levels of the glass in our DFT code, once with HSE06 and twice with dielectric-dependent PBE0, 6 runs (117 atoms): 205 to 374 s each on 16 vCPUs (AMD EPYC, Intel Xeon).", "melt and quench of the insulator on the channel with PET-MAD, 10 runs (247 atoms): 1,276 to 3,671 s each on 16 vCPUs (AMD EPYC).", "r²SCAN relaxation of the stack in our DFT code, 10 runs (247 atoms): 168 to 599 s each on 16 vCPUs (AMD EPYC, Intel Xeon)."]}